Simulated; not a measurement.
{"step": "Al(CH3)2Cl2* → Al(CH3)Cl2* + CH3*", "face": "γ-TiAl(110)", "about": "Part of a network of reactions for the thermal atomic layer deposition of TiAl on itself. The slab was cut from the crystal at rev-vdW-DF2's lattice (a = 2.808, c = 4.064 Å), and is 8.4 Å thick, with its lowest 57% of atoms held and Al outermost. Its indices are those of the usual four-atom cell, whose a is √2 times that one. In rev-vdW-DF2 it had the lowest surface energy, by only 1 to 3%, of 8 endings of 5 low-index faces that aren't polar, each in its smallest cell, at chemical potentials midway between those of the film's equilibria with its two neighbouring solids. In rev-vdW-DF2's tests of this slab with Cl, CO and an adatom, a finer k-mesh than the energies' moved an energy of adsorption by up to 0.02 eV (1.3%), a wider cell (where the site was the same) by 0.02 eV (1.4%), and more held layers by 0.09 eV (6.0%), where the percentages are of those energies' mean size. The film is taken to be this form of the crystal, though it may grow in another, or be amorphous. The clean slab has no moment in rev-vdW-DF2, but r²SCAN+rVV10 has a magnetic state that is 5 meV an atom lower, which isn't used.", "method": "Plane-wave PAW DFT in our DFT code. rev-vdW-DF2 made the structures and vibrations, from starts that learned potentials proposed, and r²SCAN+rVV10, optB88-vdW and RPBE are single points on those structures. optB88-vdW is close kin to rev-vdW-DF2, so their agreement shows little, and RPBE has no dispersion, so it binds large fragments too weakly. A star marks what is adsorbed. Each fragment is alone in its cell on a clean face, where a film that grows is crowded and rough. Energies are electronic, with no zero-point energy unless they say so. The slab is Al48Ti36, with its lowest 48 atoms held, in a cell of 1.37 nm² by 25 Å, with a dipole correction. Its k-mesh is 2×2 shifted for structures and 3×3 for energies, which are extrapolated from a Gaussian smearing of 0.2 eV. Each energy had a search for lower electronic states. rev-vdW-DF2's also tested for a magnet, and the other methods have spin only where it found one. Wavenumbers are with the slab held still, so by the reduced mass the stretch of a bond to one of its atoms is too low, by up to about half where that atom is much the lighter. Reactants and products are each at their lowest found, and apart, from runs that aren't among those timed here. Atoms count as bonded within 1.22 times the sum of their covalent radii plus 0.1 Å, and hollows of different stacking aren't told apart.", "search": "The learned potential PET-MAD began 18 scans and 40 guesses with the bonds half made, and refined the lowest, which it also tried at 24 other places. DFT tried 1 of the lowest paths, and a lower one may exist. Moves between sites and conformers are taken to be faster than the step. One calculator jumped between all these structures, which is the likely cause of any warning on its trajectory's energy.", "known_errors": ["Against 15 barriers of small molecules on Ru, Rh, Ir and NiAl, derived from measurements (three are those of functionals that match molecular beams, one of them RPBE), the mean absolute error was 0.41 eV (46% of the mean size) in rev-vdW-DF2, 0.50 (55%) in r²SCAN+rVV10, 0.35 (39%) in optB88-vdW and 0.16 (18%) in RPBE. On average rev-vdW-DF2 put the 7 from the gas 0.56 eV (77%) too low, the 5 splittings on the surface 0.29 eV (31%) too low and the 3 recombinations 0.28 eV (22%) too high. In rev-vdW-DF2, 29 differences between them of over 0.2 eV (0.87 on average) were 58% off, and 86% had the right sign. So rev-vdW-DF2 missed our pass mark (0.2 eV and 25%, with differences under 50% off and 85% right in sign). RPBE met it. Trends between faces are barely tested. No measured case had a halogen, a precursor or a large ligand, or was on Mo or a silicide.", "In all 26 whole reactions that were checked against tabulated enthalpies (of metal halides, carbonyls and RuO₄), all four methods put the way from the gaseous precursor to the film too far uphill, by a mean 1.6 to 1.9 eV a molecule (47% to 57% of the mean size). Their spread doesn't show this error, and how it's shared among the steps is unknown.", "A random 162 steps were searched again on PET-MAD alone, about three times as hard and from another seed. In rev-vdW-DF2 its top was over 0.1 eV lower (about 14% of a typical barrier) in 24, and that much higher in 11. Only 10 of the lower ones were converged saddles that lead to the products, and those were at most 0.5 eV lower.", "As a test of the program alone, VASP made r²SCAN+rVV10 single points on the same structures for 1099 steps of smaller fragments without spin. Its barriers differed from our DFT code's by a mean 0.004 eV (0.6% of their mean size), and by at most 0.03."], "outcome": "In DFT a rough band between a minimum of the reactants and one of the products showed no saddle above both, so the top is the highest minimum on it.", "top_above_the_reactants_eV": {"rev-vdW-DF2": 0.48, "r²SCAN+rVV10": 0.34, "optB88-vdW": 0.64, "RPBE": 0.85, "range": "0.51 eV, 88% of their mean size (0.30 eV without RPBE)"}, "reaction_energy_eV": {"rev-vdW-DF2": -0.2, "r²SCAN+rVV10": -0.25, "optB88-vdW": -0.11, "RPBE": -0.09, "range": "0.16 eV, 98% of their mean size (0.14 eV without RPBE)", "signs": "agree"}, "rates": {"about": "By transition-state theory, at kT/h over the highest in free energy of the top and the two sides, with no tunnelling, diffusion or count of equivalent paths. Where two fragments meet, a constant is per site, and is to be multiplied by both coverages. The adsorbate's atoms vibrate harmonically on a rigid slab, with imaginary modes and those under 50 cm⁻¹ raised to that, which understates the entropy of what is loosely bound.", "°C": [200, 300, 400], "forward": {"rev-vdW-DF2_zero_point_change_to_the_top_eV": -0.01, "rev-vdW-DF2_prefactor_over_the_top_at_300_°C_per_s": "3.0e+11", "log10_rate_constant_per_s": {"rev-vdW-DF2": [6.4, 7.3, 8.0], "r²SCAN+rVV10": [7.9, 8.5, 9.0], "optB88-vdW": [4.7, 5.9, 6.8], "RPBE": [2.4, 4.0, 5.2], "range": [5.5, 4.5, 3.8], "range_without_RPBE": [3.2, 2.6, 2.2]}}, "backward": {"rev-vdW-DF2_zero_point_change_to_the_top_eV": 0.02, "rev-vdW-DF2_prefactor_over_the_top_at_300_°C_per_s": "2.7e+11", "log10_rate_constant_per_s": {"rev-vdW-DF2": [3.9, 5.2, 6.2], "r²SCAN+rVV10": [4.8, 6.0, 6.8], "optB88-vdW": [3.2, 4.6, 5.7], "RPBE": [1.2, 3.0, 4.3], "range": [3.6, 3.0, 2.5], "range_without_RPBE": [1.6, 1.4, 1.1]}}}, "in_rev-vdW-DF2": {"apart": {"Al(CH3)2Cl2*": "Cl to 1 Al (×2)", "Al(CH3)Cl2*": "Al to 4 Al and 1 Ti; Cl to 1 Al (×2)", "CH3*": "C to 1 Al"}, "along_the_path": {"before": {"eV_against_the_top_on_the_structures_mesh": 0.0, "parting_Al1–C6_Å": 2.21, "bonded": "Al to 4 Al and 1 Ti; C to 1 Al (×2); Cl to 1 Al (×2)"}, "top": {"eV_against_the_top_on_the_structures_mesh": 0.0, "parting_Al1–C6_Å": 2.21, "bonded": "Al to 4 Al and 1 Ti; C to 1 Al (×2); Cl to 1 Al (×2)"}, "after": {"eV_against_the_top_on_the_structures_mesh": -0.42, "parting_Al1–C6_Å": 3.5, "bonded": "Al to 4 Al and 1 Ti; C to 1 Al; Cl to 1 Al (×2)"}}, "at_the_top": {"bonds_to_the_slab_Å": {"Al1–Al(s)": [2.65, 2.65, 3.01, 3.02], "Al1–Ti(s)": [2.84], "C2–Al(s)": [2.24], "C6–Al(s)": [2.23], "Cl10–Al(s)": [2.36], "Cl11–Al(s)": [2.35]}, "own_bonds_Å": {"Al1–C2": 2.2, "Al1–C6": 2.21, "Al1–Cl10": 2.46, "Al1–Cl11": 2.49}, "bader_charge_e": -1.88, "bader_charges_e": {"Al1": 1.46, "C2": -0.85, "C6": -0.85, "Cl10": -0.86, "Cl11": -0.86}, "work_function_eV": {"clean": 4.29, "with_it": 4.39}, "d_band_centre_of_the_bonded_atoms_when_clean_eV": 1.13, "largest_move_of_a_slab_atom_Å": 0.19, "wavenumbers_cm-1": "47i 62 78 104 150 174 176 184 198 201 233 258 261 311 368 373 386 495 555 641 687 1183 1204 1364 1377 1388 1405 2886 2897 2945 2953 3011 3012", "structure_Å": "Al1 0.00 0.00 1.56; C2 -1.41 -1.47 2.38; H3 -1.15 -2.54 2.42; H4 -1.00 -1.07 3.33; H5 -2.50 -1.35 2.51; C6 -1.42 1.48 2.39; H7 -0.97 1.08 3.32; H8 -2.50 1.33 2.53; H9 -1.18 2.55 2.42; Cl10 1.69 -1.56 2.45; Cl11 1.68 1.62 2.43; Ti(s) 0.26 0.01 -1.27; Al(s) 2.24 -1.43 0.16; Al(s) -1.73 -1.44 0.17; Al(s) 2.25 1.45 0.16; Al(s) -1.72 1.45 0.18"}}, "run_times": ["a search for a fragment's poses with the learned potential PET-MAD (95 atoms): 627 s on 16 vCPUs (AMD EPYC).", "a search for a step's saddles with the learned potential PET-MAD (95 atoms): 3,096 s on 16 vCPUs (Intel Xeon).", "rev-vdW-DF2 search for a saddle and its ends in our DFT code, with the learned potential PET-MAD choosing the steps (95 atoms): 1,418 s on 16 vCPUs (Intel Xeon).", "rev-vdW-DF2 relaxation of a slab in our DFT code (84 atoms): 24 s on 16 vCPUs (AMD EPYC).", "rev-vdW-DF2 single point on a slab in our DFT code, with a search for lower electronic states, 3 runs (84 to 95 atoms): 22 to 606 s each on 16 vCPUs (AMD EPYC, Intel Xeon).", "r²SCAN+rVV10 single point on a slab in our DFT code, with a search for lower electronic states, 2 runs (84 to 95 atoms): 85 to 124 s each on 16 vCPUs (AMD EPYC).", "optB88-vdW single point on a slab in our DFT code, with a search for lower electronic states, 2 runs (84 to 95 atoms): 35 to 57 s each on 16 vCPUs (AMD EPYC).", "RPBE single point on a slab in our DFT code, with a search for lower electronic states, 2 runs (84 to 95 atoms): 26 to 167 s each on 16 vCPUs (AMD EPYC, Intel Xeon).", "rev-vdW-DF2 force constants of an adsorbate by finite differences in our DFT code, 2 runs (95 atoms): 460 to 1,943 s each on 16 vCPUs (AMD EPYC, Intel Xeon)."]}